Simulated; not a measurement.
{"step": "cyclo[CCCHCHCH]* → CHCHCCCH*", "face": "CoSi(100)", "about": "Part of a network of reactions for the thermal atomic layer deposition of CoSi on itself. The slab was cut from the crystal at rev-vdW-DF2's lattice (a = 4.419 Å), and is 7.5 Å thick, with its lowest 50% of atoms held and Co and Si outermost. In rev-vdW-DF2 it had the lowest surface energy, by only 1 to 3%, of 29 endings of 6 low-index faces that aren't polar, each in its smallest cell, at chemical potentials midway between those of the film's equilibria with its two neighbouring solids. In rev-vdW-DF2's tests of this slab with Cl, CO and an adatom, a finer k-mesh than the energies' moved an energy of adsorption by up to 0.008 eV (0.5%), a wider cell (where the site was the same) by 0.005 eV (0.3%), and more held layers by 0.01 eV (0.7%), where the percentages are of those energies' mean size. The clean slab has no moment in rev-vdW-DF2, but r²SCAN+rVV10 has a magnetic state that is 20 meV an atom lower, which isn't used.", "method": "Plane-wave PAW DFT in our DFT code. rev-vdW-DF2 made the structures and vibrations, from starts that learned potentials proposed, and r²SCAN+rVV10, optB88-vdW and RPBE are single points on those structures. optB88-vdW is close kin to rev-vdW-DF2, so their agreement shows little, and RPBE has no dispersion, so it binds large fragments too weakly. A star marks what is adsorbed. Each fragment is alone in its cell on a clean face, where a film that grows is crowded and rough. Energies are electronic, with no zero-point energy unless they say so. The slab is Co48Si48, with its lowest 48 atoms held, in a cell of 1.17 nm² by 25 Å, with a dipole correction. Its k-mesh is 2×2 shifted for structures and 3×3 for energies, which are extrapolated from a Gaussian smearing of 0.2 eV. Each energy had a search for lower electronic states. rev-vdW-DF2's also tested for a magnet, and the other methods have spin only where it found one. Wavenumbers are with the slab held still, so by the reduced mass the stretch of a bond to one of its atoms is too low, by up to about half where that atom is much the lighter. Reactants and products are each at their lowest found, and apart, from runs that aren't among those timed here. Atoms count as bonded within 1.22 times the sum of their covalent radii plus 0.1 Å, and hollows of different stacking aren't told apart.", "search": "The learned potential PET-MAD began 18 scans and 40 guesses with the bonds half made, and refined the lowest, which it also tried at 24 other places. Another learned potential climbed from 32 copies of the lowest tops. DFT tried 3 of the lowest paths, and a lower one may exist. Moves between sites and conformers are taken to be faster than the step. One calculator jumped between all these structures, which is the likely cause of any warning on its trajectory's energy.", "known_errors": ["Against 15 barriers of small molecules on Ru, Rh, Ir and NiAl, derived from measurements (three are those of functionals that match molecular beams, one of them RPBE), the mean absolute error was 0.41 eV (46% of the mean size) in rev-vdW-DF2, 0.50 (55%) in r²SCAN+rVV10, 0.35 (39%) in optB88-vdW and 0.16 (18%) in RPBE. On average rev-vdW-DF2 put the 7 from the gas 0.56 eV (77%) too low, the 5 splittings on the surface 0.29 eV (31%) too low and the 3 recombinations 0.28 eV (22%) too high. In rev-vdW-DF2, 29 differences between them of over 0.2 eV (0.87 on average) were 58% off, and 86% had the right sign. So rev-vdW-DF2 missed our pass mark (0.2 eV and 25%, with differences under 50% off and 85% right in sign). RPBE met it. Trends between faces are barely tested. No measured case had a halogen, a precursor or a large ligand, or was on Mo or a silicide.", "A random 162 steps were searched again on PET-MAD alone, about three times as hard and from another seed. In rev-vdW-DF2 its top was over 0.1 eV lower (about 14% of a typical barrier) in 24, and that much higher in 11. Only 10 of the lower ones were converged saddles that lead to the products, and those were at most 0.5 eV lower.", "As a test of the program alone, VASP made r²SCAN+rVV10 single points on the same structures for 1099 steps of smaller fragments without spin. Its barriers differed from our DFT code's by a mean 0.004 eV (0.6% of their mean size), and by at most 0.03."], "outcome": "The top is a saddle that was converged on DFT's forces, with a negative curvature along its mode. DFT relaxations from its two sides gave the structures before and after it. Those could stop at 0.05 eV/Å, so either may be a shelf and no true minimum.", "top_above_the_reactants_eV": {"rev-vdW-DF2": 1.25, "r²SCAN+rVV10": 1.3, "optB88-vdW": 1.31, "RPBE": 1.34, "range": "0.09 eV, 7% of their mean size (0.06 eV without RPBE)"}, "reaction_energy_eV": {"rev-vdW-DF2": 0.08, "r²SCAN+rVV10": 0.0, "optB88-vdW": 0.1, "RPBE": 0.04, "range": "0.10 eV, of values near zero (0.10 eV without RPBE)", "signs": "too near zero to tell"}, "rates": {"about": "By transition-state theory, at kT/h over the highest in free energy of the top and the two sides, with no tunnelling, diffusion or count of equivalent paths. Where two fragments meet, a constant is per site, and is to be multiplied by both coverages. The adsorbate's atoms vibrate harmonically on a rigid slab, with imaginary modes and those under 50 cm⁻¹ raised to that, which understates the entropy of what is loosely bound.", "°C": [200, 300, 400], "forward": {"rev-vdW-DF2_zero_point_change_to_the_top_eV": -0.1, "rev-vdW-DF2_prefactor_over_the_top_at_300_°C_per_s": "9.6e+12", "log10_rate_constant_per_s": {"rev-vdW-DF2": [0.6, 2.8, 4.4], "r²SCAN+rVV10": [0.1, 2.4, 4.0], "optB88-vdW": [0.0, 2.4, 4.0], "RPBE": [-0.3, 2.1, 3.8], "range": [0.9, 0.7, 0.6], "range_without_RPBE": [0.6, 0.4, 0.4]}}, "backward": {"rev-vdW-DF2_zero_point_change_to_the_top_eV": -0.04, "rev-vdW-DF2_prefactor_over_the_top_at_300_°C_per_s": "7.7e+12", "log10_rate_constant_per_s": {"rev-vdW-DF2": [0.8, 3.0, 4.5], "r²SCAN+rVV10": [-0.6, 1.8, 3.5], "optB88-vdW": [0.5, 2.7, 4.2], "RPBE": [-0.5, 1.8, 3.5], "range": [1.4, 1.2, 1.0], "range_without_RPBE": [1.4, 1.2, 1.0]}}}, "in_rev-vdW-DF2": {"apart": {"cyclo[CCCHCHCH]*": "C to 1 Co and 1 Si; C to 2 Co and 1 Si; C to 1 Si; C to 1 Co (×2)", "CHCHCCCH*": "C to 1 Co and 1 Si (×2); C to 1 Co and 2 Si; C to 2 Co and 1 Si; C to 1 Co"}, "along_the_path": {"before": {"eV_against_the_top_on_the_structures_mesh": -1.25, "parting_C3–C5_Å": 1.48, "bonded": "C to 1 Co and 1 Si; C to 2 Co and 1 Si; C to 1 Si; C to 1 Co (×2)"}, "top": {"eV_against_the_top_on_the_structures_mesh": 0.0, "parting_C3–C5_Å": 2.25, "bonded": "C to 1 Co and 1 Si (×3); C to 2 Co; C to 1 Co"}, "after": {"eV_against_the_top_on_the_structures_mesh": -0.22, "parting_C3–C5_Å": 2.76, "bonded": "C to 1 Co and 1 Si (×3); C to 2 Co; C to 1 Co"}}, "at_the_top": {"bonds_to_the_slab_Å": {"C1–Si(s)": [1.93], "C1–Co(s)": [2.1], "C2–Co(s)": [1.95, 2.25], "C3–Si(s)": [1.96], "C3–Co(s)": [1.98], "C5–Co(s)": [1.92], "C5–Si(s)": [2.05], "C7–Co(s)": [2.1]}, "own_bonds_Å": {"C1–C2": 1.42, "C2–C3": 1.41, "C3–H4": 1.09, "C5–H6": 1.09, "C1–C7": 1.52, "C5–C7": 1.43, "C7–H8": 1.1}, "bader_charge_e": -2.11, "bader_charges_e": {"C1": -0.69, "C2": -0.33, "C3": -0.66, "H4": 0.08, "C5": -0.56, "H6": 0.08, "C7": -0.1, "H8": 0.06}, "work_function_eV": {"clean": 4.79, "with_it": 4.38}, "d_band_centre_of_the_bonded_atoms_when_clean_eV": -1.15, "largest_move_of_a_slab_atom_Å": 0.26, "wavenumbers_cm-1": "132 189 277 294 371 384 490 522 539 589 731 749 783 813 928 948 997 1063 1122 1245 1336 3028 3067 3069", "structure_Å": "C1 0.00 0.00 1.11; C2 0.22 -1.40 1.14; C3 -0.74 -2.35 1.53; H4 -0.89 -2.83 2.50; C5 -2.32 -0.76 1.63; H6 -3.00 -1.05 2.43; C7 -1.39 0.33 1.62; H8 -1.52 1.18 2.30; Co(s) -0.33 -0.57 -0.88; Si(s) 1.26 1.13 0.17; Co(s) 0.38 -2.98 0.01; Si(s) -2.03 -2.08 0.09; Co(s) -2.73 0.19 0.01"}}, "doubts": ["Some of these results are doubtful; see the notes after them."], "notes_on_the_results": {"doubts": ["On a rigid slab the saddle has no imaginary mode, so its lowest one is left out of the rates."]}, "run_times": ["a search for a fragment's poses with the learned potential PET-MAD (104 atoms): 794 s on 16 vCPUs (AMD EPYC).", "a search for a step's saddles with the learned potential PET-MAD (104 atoms): 1,510 s on 16 vCPUs (AMD EPYC).", "rev-vdW-DF2 search for a saddle and its ends in our DFT code, with the learned potential PET-MAD choosing the steps, 2 runs (104 atoms): 588 to 1,113 s each on 16 vCPUs (AMD EPYC).", "rev-vdW-DF2 relaxation of a slab in our DFT code (96 atoms): 26 s on 16 vCPUs (AMD EPYC).", "rev-vdW-DF2 single point on a slab in our DFT code, with a search for lower electronic states, 3 runs (96 to 104 atoms): 18 to 689 s each on 16 vCPUs (AMD EPYC).", "r²SCAN+rVV10 single point on a slab in our DFT code, with a search for lower electronic states, 2 runs (96 to 104 atoms): 173 to 279 s each on 16 vCPUs (AMD EPYC).", "optB88-vdW single point on a slab in our DFT code, with a search for lower electronic states, 2 runs (96 to 104 atoms): 42 to 75 s each on 16 vCPUs (AMD EPYC).", "RPBE single point on a slab in our DFT code, with a search for lower electronic states, 2 runs (96 to 104 atoms): 36 to 70 s each on 16 vCPUs (AMD EPYC).", "searches for saddles and their ends with a learned potential, and not DFT (104 atoms): 27 s on one shared H100.", "rev-vdW-DF2 force constants of an adsorbate by finite differences in our DFT code, 2 runs (104 atoms): 562 to 567 s each on 16 vCPUs (AMD EPYC)."]}